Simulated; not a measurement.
{"formula": "Co3PtAl4", "space_group": "P4/mmm", "property": "plasma frequency and Fermi velocity", "method": {"name": "r²SCAN", "program": "The DFT code and BoltzTraP2 26.3.1", "known_error": "In our tests on 28 metals, its plasma frequencies missed the measured ones by 13% in the median and were mostly too high, most of all in the magnets Fe and FeSn, at 1.7 and 2.6 times the measured."}, "notes": ["BoltzTraP2 interpolated the bands from 3240 irreducible k-points. The sums over the Fermi surface are at 300 K, without spin–orbit coupling, averaged over magnetic domains. The plasma frequency is Drude's, unscreened. All electrons are taken to have one mean free path λ, which isn't calculated. Correlations that make electrons heavier are left out.", "These are the figures of the magnetic order that is given, and can change much with that order.", "The remaining notes are on the crystal's structure and ground state.", "r²SCAN puts the magnetic metals Cr, Fe and Co too low in energy beside many of their compounds, so one that has been made can seem unstable, most of all where that element is among its competing phases.", "r²SCAN can give a metal moments that are too large, or that the real one lacks, and can choose the wrong order."], "caution": "The crystal's structure or ground state is in some doubt; see the notes after the results.", "structure": {"cell": {"a": 2.889, "c": 11.72}, "sites": [["Pt", "1a", 0, 0, 0], ["Co", "1b", 0, 0, 0.5], ["Co", "2g", 0, 0, 0.2572], ["Al", "2h", 0.5, 0.5, 0.1429], ["Al", "2h", 0.5, 0.5, 0.3806]], "relaxed_in": "r²SCAN", "starting_structure": "a guess, made by putting other elements into a known structure and scaling its cell"}, "values": {"plasma_frequency_eV": 4.38, "rms_fermi_velocity_1e5_m_per_s": 6.19, "resistivity_times_mean_free_path_1e-16_ohm_m2": 16.9, "lowest_plasma_frequency_eV": 4.35, "highest_plasma_frequency_eV": 4.43, "resistivity_times_mean_free_path_along_best_axis_1e-16_ohm_m2": 16.6, "resistivity_times_mean_free_path_along_worst_axis_1e-16_ohm_m2": 17.0}, "ground_state": {"method": "r²SCAN", "program": "dft", "energy_above_hull_meV_per_atom": 33, "magnetic_order": "antiferromagnetic"}, "notes_on_the_results": {"notes": ["The plasma frequency is 4.35 eV in the ab plane and 4.43 along c, with a root mean square of 4.38. On their own k-mesh, these sums have 0.23 states per eV and atom at the Fermi level.", "The resistivity times λ is 17.0 × 10⁻¹⁶ Ω m² in the ab plane and 16.6 along c, with a harmonic mean of 16.9.", "The remaining notes are on the crystal's structure and ground state.", "In its magnetic order, a distortion strains the crystal by up to 2.1%, which is averaged out in the structure that is given."]}, "run_times": {"this_property": ["r²SCAN single point with band energies, 17 runs (16 atoms, 432 k-points, spin-polarised): from 15 s (bands at 78 k-points) to 81 s (bands at 463 k-points) on 16 vCPUs, summing to 11 min.", "BoltzTraP2, band interpolation and Boltzmann transport, 4 runs (16 atoms): from 12 s (14 bands, 78 irreducible k-points) to 26 s (16 bands, 1,232 irreducible k-points) on 4 vCPUs (AMD EPYC), summing to 68 s.", "BoltzTraP2, band interpolation and Boltzmann transport (16 atoms, 16 bands, 3,240 irreducible k-points): 75 s on 32 vCPUs (AMD EPYC).", "Together these used 3.7 vCPU-hours."]}}